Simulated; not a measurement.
{"fragment": "C2H4", "formula": "C2H4", "covered_by": "CH3C*, 4 in the cell, or 3.9 a nm²", "face": "Ir(111)", "about": "Part of a network of reactions for the thermal atomic layer deposition of Ir on itself. The slab was cut from the crystal at rev-vdW-DF2's lattice (a = 3.859 Å), and is 11.1 Å thick, with its lowest 67% of atoms held. In rev-vdW-DF2's tests of this slab with Cl, CO and an adatom, a finer k-mesh than the energies' moved an energy of adsorption by up to 0.02 eV (1.0%), a wider cell (where the site was the same) by 0.05 eV (2.3%), and more held layers by 0.06 eV (2.9%), where the percentages are of those energies' mean size.", "method": "Plane-wave PAW DFT in our DFT code. rev-vdW-DF2 made the structures and vibrations, from starts that learned potentials proposed, and r²SCAN+rVV10, optB88-vdW and RPBE are single points on those structures. optB88-vdW is close kin to rev-vdW-DF2, so their agreement shows little. RPBE has no dispersion, so it binds large fragments too weakly, to the slab and to each other. A star marks what is adsorbed. Energies are electronic, with no zero-point energy unless they say so. PET-MAD ran with D3 dispersion. The slab is Ir96, with its lowest 64 atoms held, in a cell of 1.03 nm² by 27.5 Å, with a dipole correction. Its k-mesh is 2×2 shifted for structures and 3×3 shifted for energies, which are extrapolated from a Gaussian smearing of 0.2 eV. Each energy had a search for lower electronic states. rev-vdW-DF2's also tested for a magnet, and the other methods have spin only where it found one. In a bond or a structure the slab's atoms are marked (s) and the layer's (l), and z is from the slab's highest atom under the layer alone. Atoms count as bonded within 1.22 times the sum of their covalent radii plus 0.1 Å, and hollows of different stacking aren't told apart. Wavenumbers are with the slab held still, so by the reduced mass the stretch of a bond to one of its atoms is too low, by up to about half where that atom is much the lighter. The layer is held still too, so the stretch of a heavy atom's bond to one of its light atoms can be several times too low. The layer's copies are spectators, and whatever the equation names is added to them. Every structure has that same count, which stay whole on the slab but are arranged anew, and its energy is taken against the layer alone, as its own search arranged it, which needn't be the lowest way. What is added can squeeze the spectators into the rest of a small cell, which can cost more than on a wide face at this coverage. Only a metal atom that is added, bare or in a complex, may bond to spectators, and not if one of its ligands is their like. Any other bond to one counts as another species, and so as another step. Whether such a layer would form, or last at a process's temperature, isn't tested here.", "the_layer_alone_in_rev-vdW-DF2": {"copies_by_their_bonds": {"C to 3 Ir": 4}}, "known_errors": ["Against 9 binding energies of H, O and small molecules on Ru, Rh and Ir, derived from measurements, the mean absolute error was 0.33 eV (29% of the mean size) in rev-vdW-DF2, 0.49 (43%) in r²SCAN+rVV10, 0.33 (29%) in optB88-vdW and 0.29 (25%) in RPBE. In rev-vdW-DF2, all of them were too strong. RPBE's error is mostly that of NH₃ and two alkanes, which it binds too weakly or not at all. In rev-vdW-DF2, 7 differences between them of over 0.2 eV (0.61 on average) were 25% off, and 100% had the right sign. So rev-vdW-DF2 missed our pass mark (0.2 eV and 25%, with differences under 50% off and 85% right in sign). Trends between faces are barely tested. No measured case had a halogen, a precursor or a large ligand, or was on Mo or a compound.", "That check is of clean faces. Among spectators only two values were checked, water's binding among O on Ru and CO's barrier to burning among O on Rh (with 0.44 of a layer, against the measured 0.5), and the mean absolute error was 0.18 eV (20% of the mean size) in rev-vdW-DF2, 0.33 (37%) in r²SCAN+rVV10, 0.18 (21%) in optB88-vdW and 0.27 (30%) in RPBE. These are too few for a pass.", "A lower arrangement may exist. A fragment that is no step's reactant has seldom had such a start.", "Of 161 random states and tops on covered faces, a search twice as long from another seed found one lower by over 0.1 eV for 29 (18%), by 1.12 eV at most, and only a higher one for 25. It found one for 1 of the 2 that had none.", "In 14 random cases with no spin in the narrower cells, VASP's r²SCAN+rVV10 gave the saddles' heights over their two ends within 0.008 eV of this program's on average (1.0% of their mean size), and 0.04 eV at worst."], "search": "The learned potential PET-MAD relaxed 72 starts, and then 32 changes to the lowest. Another learned potential relaxed the lowest again. DFT relaxed 4 of the proposed structures.", "reaction": "C2H4(g) → C2H4*", "its_energy_eV": {"covered": {"rev-vdW-DF2": -1.14, "r²SCAN+rVV10": -1.35, "optB88-vdW": -1.12, "RPBE": -0.15, "range": "1.20 eV, 128% of their mean size (0.23 eV without RPBE)", "signs": "agree"}, "clean": {"rev-vdW-DF2": -1.39, "r²SCAN+rVV10": -1.6, "optB88-vdW": -1.35, "RPBE": -0.61}}, "rise_from_the_clean_face_eV": {"rev-vdW-DF2": 0.25, "r²SCAN+rVV10": 0.25, "optB88-vdW": 0.23, "RPBE": 0.45, "range": "0.22 eV, 75% of their mean size (0.02 eV without RPBE)", "signs": "agree"}, "in_rev-vdW-DF2": {"bonded": "C to 1 Ir (×2)", "bonded_on_the_clean_face": "C to 1 Ir (×2)", "bonds_to_the_slab_Å": {"C1–Ir(s)": [2.15], "C4–Ir(s)": [2.14]}, "own_bonds_Å": {"C1–H2": 1.1, "C1–H3": 1.1, "C1–C4": 1.5, "C4–H5": 1.1, "C4–H6": 1.1}, "bader_charge_e": -0.18, "bader_charges_e": {"C1": -0.11, "H2": 0.0, "H3": 0.0, "C4": -0.1, "H5": 0.01, "H6": 0.01}, "work_function_eV": {"the_layer_alone": 4.3, "with_it": 4.17}, "wavenumbers_cm-1": "128 144 201 442 535 640 742 930 971 1025 1038 1182 1383 1403 2940 2953 3000 3024", "to_the_nearest_spectators_Å": ["H3–H(l) 2.12", "H2–H(l) 2.26", "H5–H(l) 2.62"], "structure_Å": "C1 0.00 0.00 2.07; H2 1.00 0.04 2.51; H3 -0.59 -0.82 2.49; C4 -0.72 1.31 2.08; H5 -0.15 2.14 2.52; H6 -1.73 1.26 2.53; Ir(s) 0.29 -0.51 0.00; Ir(s) -1.03 1.79 0.02; H(l) 0.17 -2.65 3.23; H(l) 2.44 -1.55 3.23; H(l) 1.70 3.90 3.11"}, "run_times": ["a search for a fragment's layers with the learned potential PET-MAD (156 atoms): 2,555 s on 16 vCPUs (AMD EPYC).", "anneals by molecular dynamics, and relaxations with a learned potential, and not DFT (116 atoms): 115 s on one shared H100.", "relaxations with a learned potential, and not DFT, 2 runs (116 to 122 atoms): 1 s each on one shared H100.", "rev-vdW-DF2 relaxation of a slab in our DFT code, 8 runs (116 to 122 atoms): 72 to 482 s each on 16 vCPUs (AMD EPYC, Intel Xeon).", "rev-vdW-DF2 single point on a slab in our DFT code, with a search for lower electronic states, 3 runs (116 to 122 atoms): 41 to 493 s each on 16 vCPUs (AMD EPYC).", "a search for a fragment's poses with the learned potential PET-MAD (102 atoms): 135 s on 16 vCPUs (AMD EPYC).", "a search for a fragment's poses among spectators with the learned potential PET-MAD (122 atoms): 427 s on 16 vCPUs (AMD EPYC).", "r²SCAN+rVV10 single point on a slab in our DFT code, with a search for lower electronic states, 2 runs (116 to 122 atoms): 232 to 326 s each on 16 vCPUs (AMD EPYC).", "optB88-vdW single point on a slab in our DFT code, with a search for lower electronic states, 2 runs (116 to 122 atoms): 72 to 121 s each on 16 vCPUs (AMD EPYC).", "RPBE single point on a slab in our DFT code, with a search for lower electronic states, 2 runs (116 to 122 atoms): 56 to 71 s each on 16 vCPUs (AMD EPYC).", "rev-vdW-DF2 force constants of an adsorbate by finite differences in our DFT code (122 atoms): 941 s on 16 vCPUs (AMD EPYC)."]}